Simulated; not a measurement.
{"formula": "Ca2InGaN2", "space_group": "P4mm", "property": "band gap", "method": {"name": "HSE06, without phonons or spin–orbit coupling, but for the values that name the coupling", "program": "dft", "known_error": "In our tests HSE06 closed several narrow gaps, of up to 0.3 eV, and an optical one of 0.75 eV. A zero can also be false where the real crystal has a lower symmetry."}, "notes": ["The calculation keeps the crystal's symmetry, so it could miss a gap that needs orbitals or charges to order, or atoms to pair."], "values": {"band_gap_eV": 0.0, "band_gap_with_spin_orbit_eV": 0.0}, "structure": {"cell": {"a": 3.61, "c": 7.839}, "sites": [["Ca", "1a", 0, 0, 0], ["Ca", "1b", 0.5, 0.5, 0.2813], ["In", "1a", 0, 0, 0.5663], ["Ga", "1b", 0.5, 0.5, 0.7409], ["N", "1a", 0, 0, 0.3013], ["N", "1b", 0.5, 0.5, 0.9751]], "relaxed_in": "r²SCAN", "starting_structure": "a calculated one from the Open Quantum Materials Database"}, "ground_state": {"method": "r²SCAN", "program": "dft", "energy_above_hull_meV_per_atom": 70, "band_gap_eV": 0.0, "magnetic_order": "none"}, "notes_on_the_results": {"notes": ["When HSE06 is made self-consistent with spin–orbit coupling, there is still no gap."]}, "run_times": {"this_property": ["HSE06 single point with band energies (6 atoms, 144 k-points, bands at 2 k-points): 63 s on 16 vCPUs (AMD EPYC).", "r²SCAN+SOC single point with band energies (6 atoms, 294 k-points, with a search for the band edges over many further k-points): 20 s on 16 vCPUs (AMD EPYC).", "HSE06+SOC single point with band energies (6 atoms, 144 k-points, bands at 2 k-points): 2.5 min on 16 vCPUs (AMD EPYC).", "Together these used 62 vCPU-minutes."]}}